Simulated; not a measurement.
{"formula": "CuMg2F6", "space_group": "Cmce", "property": "magnetic ground state among collinear orders", "method": {"name": "r²SCAN", "program": "dft", "known_error": "On insulators without a U in our tests, it told rightly whether a magnet has a net moment or is an antiferromagnet in 124 of 135, missed measured ordered moments by 0.4 μB on average, and gave an order to 9 of 22 that really have none. Its competing phases and elements may have used any of our builds. Put on one zero, their energies agreed within 0.13 meV per atom in nine of ten, but about one magnetic run in fifty ended in another state."}, "notes": ["The moments are spins alone, and a site's is that within a sphere whose radius is about 0.4 of its atom's shortest bond.", "A label such as F2 counts that element's sites, in the structure's order."], "caution": "Some of these results are doubtful; see the notes after them.", "structure": {"cell": {"a": 14.856, "b": 5.274, "c": 4.889}, "sites": [["Cu", "4a", 0, 0, 0], ["Mg", "8d", 0.3332, 0, 0], ["F", "8e", 0.25, 0.1637, 0.25], ["F", "16g", 0.0889, 0.16, 0.7806]], "relaxed_in": "r²SCAN", "starting_structure": "a guess, made by putting other elements into another crystal's structure, and relaxing or resizing it with learned potentials"}, "values": {"magnetic_order": "ferromagnetic", "kind_of_order_is_decided_in_this_method": false, "net_moment_μB_per_formula_unit": 1.0, "magnetisation_T": 0.12, "site_moments_μB": {"Cu": 0.77, "F2": 0.06}, "list_of_orders": [{"order": "spins opposed in none of the Cu–Cu pairs at 3.60 Å, none at 5.27 Å and all at 7.82 Å", "energy_meV_per_magnetic_atom": 0.0}, {"order": "parallel spins", "energy_meV_per_magnetic_atom": 0}, {"order": "spins opposed in half of the Cu–Cu pairs at 3.60 Å, none at 5.27 Å and half at 7.82 Å", "energy_meV_per_magnetic_atom": 0.1}, {"order": "spins opposed in half of the Cu–Cu pairs at 3.60 Å, all at 5.27 Å and half at 7.82 Å", "energy_meV_per_magnetic_atom": 0.1}, {"order": "spins opposed in all of the Cu–Cu pairs at 3.60 Å, none at 5.27 Å and all at 7.82 Å", "energy_meV_per_magnetic_atom": 0.2}]}, "ground_state": {"method": "r²SCAN", "program": "dft", "energy_above_hull_meV_per_atom": 86}, "notes_on_the_results": {"notes": ["By their coarse meshes of k-points, the list's energies can be several meV off.", "The lowest orders that were compared lie within 1 meV per magnetic atom of each other, so in this method the crystal would order only below about 10 K, if at all, unless other pairs of spins couple more strongly.", "Another structure of this formula, one from Alexandria in space group P4_2/mnm, lies 60 meV per atom below the crystal.", "The magnetic order is undecided, since the lowest states are too close to rank with confidence. One of them has opposed spins and no net moment, and the values are for another.", "This is the lowest state found from eight collinear starts. The list's distances and energies, per Cu, are from rougher runs with fewer k-points, on the structure relaxed from parallel spins. The gap depends on the order: in r²SCAN and on the same k-points, another state, with opposed spins and no net moment, has a gap that is 0.05 eV wider. The list leaves out further states, from +0.2 up.", "Without a U, the gap in r²SCAN of a compound with moments on an open d shell can be several times too narrow."]}}